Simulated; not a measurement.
{"formula": "KCr2TiO8", "space_group": "C2/m", "property": "band gap", "method": {"name": "HSE06, without phonons or spin–orbit coupling", "program": "The DFT code, with its own PAW data", "known_error": "In our tests on 44 magnetic insulators of 3d metals, HSE06 missed the measured gap, mostly an edge of absorption, by 0.7 eV on average, and was usually too wide."}, "notes": ["HSE06 can hold up moments and open a false gap in a compound that is really a metal, as many with one d electron or a mixed valence are.", "The remaining notes are on the crystal's structure and ground state.", "r²SCAN+U can choose the wrong magnetic order, or give one to a crystal that really has none."], "caution": "The crystal's structure or ground state is in some doubt; see the notes after the results.", "structure": {"cell": {"a": 8.821, "b": 5.503, "c": 7.646, "beta": 94.23}, "sites": [["K", "2a", 0, 0, 0], ["Cr", "4i", 0.367, 0, 0.7143], ["Ti", "2c", 0, 0, 0.5], ["O", "4i", 0.2151, 0, 0.5714], ["O", "4i", 0.318, 0, 0.9112], ["O", "8j", 0.0315, 0.2472, 0.3214]], "relaxed_in": "r²SCAN+U (U = 1 eV on Cr and 1.4 eV on Ti)", "starting_structure": "a calculated one from the Alexandria database"}, "values": {"band_gap_eV": 0.3, "gap_type": null, "least_direct_gap_eV": null, "sizes_of_the_largest_moments_within_atomic_spheres_μB": {"Cr": 0.7, "Ti": 0.11}}, "ground_state": {"method": "r²SCAN+U", "program": "dft", "energy_above_hull_meV_per_atom": 61, "band_gap_eV": 0.0, "magnetic_order": "ferromagnetic", "kind_of_order_is_decided_in_this_method": false}, "notes_on_the_results": {"notes": ["By itself the majority spin has a gap of 0.30 eV, and the minority spin one of 2.77.", "The band edges were sought over the whole zone, but the least direct gap wasn't.", "HSE06's state is the lowest that the DFT code found in a search among other orbitals, spin states and valences, in the ground state's cell and magnetic order.", "It lies 4.1 meV per atom below the state that HSE06 reaches without a search, which has no gap.", "That search began from the moments of a lower state that a first one had met.", "Atoms of Cr whose moments are alike in size in r²SCAN+U, at about 0.40 μB, have from 0.15 to 0.70 μB in it.", "Its electrons have less symmetry than the structure, which wasn't relaxed in that state.", "A distortion would probably widen the gap.", "The search can miss a lower state, and doesn't try orders of the charges or orbitals that need a larger cell.", "The gap is from a k-mesh of 90 points, and changes by under 1% on one of 224.", "The remaining notes are on the crystal's structure and ground state.", "The magnetic order is undecided, since the lowest states are too close to rank with confidence.", "The ground state's Fermi level lies about 0.5 eV above a gap of about 1.7 eV, with 1 electron between them for every 12 atoms.", "The crystal comes out as a metal with its U, which suits insulators: a U favours moments, and an order of charges or orbitals that would open a gap can be missed."]}, "run_times": {"this_property": ["HSE06 single point (12 atoms, 90 k-points, spin-polarised): 2.0 min on 16 vCPUs (Intel Xeon).", "HSE06 first search for a lower state of the electrons (12 atoms, 90 k-points, spin-polarised): 33 min on 16 vCPUs (Intel Xeon).", "HSE06 single point from a lower state's moments (12 atoms, 90 k-points, spin-polarised): 2.6 min on 16 vCPUs (Intel Xeon).", "HSE06 search for a lower state of the electrons (12 atoms, 90 k-points, spin-polarised): 13 min on 16 vCPUs (Intel Xeon).", "HSE06 single point with a search for the band edges (12 atoms, 90 k-points, spin-polarised): 84 s on 16 vCPUs (Intel Xeon).", "HSE06 single point with a search for the band edges, on a denser k-mesh (12 atoms, 224 k-points, spin-polarised): 3.4 min on 16 vCPUs (Intel Xeon).", "Together these used 15 vCPU-hours."]}}